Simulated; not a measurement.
{"formula": "Y2Fe5Al5", "space_group": "Pmmm", "property": "magnetic ground state among collinear orders", "method": {"name": "r²SCAN", "program": "dft", "known_error": "On metals of V to Ni other than oxides and halides in our tests, it told rightly whether a magnet has a net moment or is an antiferromagnet in 82 of 96, made strong magnets' net moments 14% too large on average, and gave moments to 13 of 22 that have no magnetic order. Its competing phases and elements may have used any of our builds. Put on one zero, their energies agreed within 0.13 meV per atom in nine of ten, but about one magnetic run in fifty ended in another state."}, "notes": ["The moments are spins alone, and a site's is that within a sphere whose radius is about 0.4 of its atom's shortest bond.", "A label such as Fe1 counts that element's sites, in the structure's order.", "r²SCAN puts the magnetic metals Cr, Fe and Co too low in energy beside many of their compounds, so one that has been made can seem unstable, most of all where that element is among its competing phases.", "Plain r²SCAN's moments in the antiferromagnetic metals that we tested were about right where the measured ones are large, but 1 to 2 μB too high where those are about 2 μB or less. Plain r²SCAN also gives moments, small or large, to many metals that have no magnetic order."], "caution": "Some of these results are doubtful; see the notes after them.", "values": {"magnetic_order": "antiferromagnetic", "kind_of_order_is_decided_in_this_method": true, "net_moment_μB_per_formula_unit": 0.0, "site_moments_μB": {"Fe1": [2.66, -2.66], "Fe2": [2.57, -2.57], "Al1": [0.04, -0.04]}, "list_of_orders": [{"order": "the ground state's order (spins opposed in none of the Fe2–Fe2 pairs at 2.54 Å, none at 2.64 Å, all of the Fe1–Fe1 pairs at 4.13 Å and none of the Fe2–Fe2 pairs at 4.66 Å)", "energy_meV_per_magnetic_atom": -34}, {"order": "spins opposed in none of the Fe2–Fe2 pairs at 2.54 Å, none at 2.64 Å, all of the Fe1–Fe1 pairs at 4.13 Å and all of the Fe2–Fe2 pairs at 4.66 Å", "energy_meV_per_magnetic_atom": -18.4}, {"order": "parallel spins", "energy_meV_per_magnetic_atom": 0}, {"order": "spins opposed in all of the Fe2–Fe2 pairs at 2.54 Å, none at 2.64 Å, none of the Fe1–Fe1 pairs at 4.13 Å and none of the Fe2–Fe2 pairs at 4.66 Å", "energy_meV_per_magnetic_atom": 189}]}, "structure": {"cell": {"a": 4.137, "b": 5.176, "c": 9.102}, "sites": [["Y", "1a", 0, 0, 0], ["Y", "1g", 0, 0.5, 0.5], ["Fe", "1d", 0.5, 0, 0.5], ["Fe", "4v", 0.5, 0.247, 0.2569], ["Al", "1f", 0.5, 0.5, 0], ["Al", "2q", 0, 0, 0.3315], ["Al", "2r", 0, 0.5, 0.1825]], "relaxed_in": "r²SCAN", "starting_structure": "a calculated one from the Alexandria database"}, "ground_state": {"method": "r²SCAN", "program": "dft", "energy_above_hull_meV_per_atom": 86}, "notes_on_the_results": {"notes": ["By their coarse meshes of k-points, the list's energies can be several meV off.", "Spins are parallel out to 2.62 Å, and opposed in all of the Fe1–Fe1 pairs at 4.14 Å and in all of the Fe2–Fe2 pairs at 4.14 Å. The spins form alternating (100) layers, 4.1 Å apart.", "This is the lowest state found from 24 collinear starts. The list's distances and energies, per Fe, are from rougher runs with fewer k-points, on the structure relaxed from parallel spins. With the two compared states relaxed and with the full k-points, this state lies 35 meV per Fe below parallel spins. The list leaves out further states, from +9.9 up."]}}